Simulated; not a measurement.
{"series": "Permittivity and gap: rutile TiO₂ with 2 M for Ti and 1 O vacancy in 8 formula units, in the lowest arrangement found, as a (101) film clamped to the lattice of RuO₂", "what_changes": "M", "about": "These values are gathered from the members' own records, and the series may have further members that aren't given here. A pair of members is compared in the methods that have both. The methods disagree on it if two put it in opposite orders, each by more than any stated margin, and it's otherwise too close to tell if one is within that margin. Signs are counted likewise. A percentage is null where the mean size is within the margin. Agreement between methods doesn't show that they're right.", "quantities": [{"quantity": "1000 over the static permittivity normal to the film", "methods_and_checks": ["DFT in VASP at 0 K, in small ordered cells, from structures that the learned potential PET-MAD proposed. Each functional has its own relaxations. A ferroelectric cell's permittivity is that of one frozen domain. So a dopant or strain that makes it more polar can lower it here, and yet raise it at room temperature, by bringing the Curie point nearer. No such permittivity has a check against measurements. Of the checks against measurements that bear on such cells, r²SCAN+rVV10 passed 1 and missed 4, as the members' records say. It missed the check of changes with doping and alloying. A doped cell is one arrangement in one shape of cell, either of which can decide the sign of a change. Undoped rutile TiO₂ is much too soft here. Its permittivity in r²SCAN+rVV10 is about 270 along a and 440 along c, against a measured 90 and 167 at room temperature, and 115 and 251 at 4 K (Samara and Peercy). So it probably turns polar too readily with strain or dopants. In PBEsol even the stress-free crystal distorts, by its vibration at (½, ½, ¼), which the real one doesn't."], "members": [{"member": "Al", "note": "As the cell repeats, its added Al atoms form endless sheets of sites under 4.7 Å apart. By formal charges, its ions' shifts give a polarisation in µC/cm² of 11.8 in r²SCAN+rVV10, 12.7 in PBEsol and 10.8 in the LDA. Since the film keeps the shear of its dopants' order, lengths in its plane differ by up to 1.2% in r²SCAN+rVV10 from those of an unsheared film on that electrode, whose permittivity could differ by tens of percent. Its own record lists a doubt.", "r²SCAN+rVV10": 16.9, "PBEsol": 14.9, "LDA": 16.9}, {"member": "Ga", "note": "As the cell repeats, its added Ga atoms form endless rows of sites under 4.7 Å apart. By formal charges, its ions' shifts give a polarisation in µC/cm² of 10.8 in r²SCAN+rVV10, 11.5 in PBEsol and 10.9 in the LDA. Since the film keeps the shear of its dopants' order, lengths in its plane differ by up to 1.3% in r²SCAN+rVV10 from those of an unsheared film on that electrode, whose permittivity could differ by tens of percent. Its own record lists a doubt.", "r²SCAN+rVV10": 13.4, "PBEsol": 11.9, "LDA": 13.3}, {"member": "Sc", "note": "As the cell repeats, its added Sc atoms form endless sheets of sites under 4.7 Å apart. By formal charges, its ions' shifts give a polarisation in µC/cm² of 7.1 in r²SCAN+rVV10, 7.7 in PBEsol and 6.1 in the LDA. Since the film keeps the shear of its dopants' order, lengths in its plane differ by up to 2.6% in r²SCAN+rVV10 from those of an unsheared film on that electrode, whose permittivity could differ by tens of percent. Its own record lists a doubt.", "r²SCAN+rVV10": 23.5, "PBEsol": 22.2, "LDA": 23.7}, {"member": "Y", "note": "As the cell repeats, its added Y atoms form endless sheets of sites under 4.7 Å apart. By formal charges, its ions' shifts give a polarisation in µC/cm² of 30.3 in r²SCAN+rVV10, 30.9 in PBEsol and 30.8 in the LDA. Since the film keeps the shear of its dopants' order, lengths in its plane differ by up to 4.5% in r²SCAN+rVV10 from those of an unsheared film on that electrode, whose permittivity could differ by tens of percent. Its own record lists a doubt.", "r²SCAN+rVV10": 22.2, "PBEsol": 20.4, "LDA": 22.7}], "agreement": {"margin": 0.4, "all methods": {"on_each_member's_sign": {"agree": 4, "disagree": 0}, "on_each_pair's_order": {"agree": 6, "disagree": 0}}, "PBEsol against r²SCAN+rVV10": {"on_each_member's_sign": {"agree": 4, "disagree": 0}, "on_each_pair's_order": {"agree": 6, "disagree": 0}, "mean_difference": -1.65, "mean_absolute_difference_as_percent_of_the_mean_size": 8.7, "mean_absolute_difference_in_changes_between_members_as_percent_of_their_mean_size": 6.7}, "LDA against r²SCAN+rVV10": {"on_each_member's_sign": {"agree": 4, "disagree": 0}, "on_each_pair's_order": {"agree": 6, "disagree": 0}, "mean_difference": 0.15, "mean_absolute_difference_as_percent_of_the_mean_size": 1.1, "mean_absolute_difference_in_changes_between_members_as_percent_of_their_mean_size": 5.6}}}, {"quantity": "1000 over the mean static permittivity", "methods_and_checks": ["DFT in VASP at 0 K, in small ordered cells, from structures that the learned potential PET-MAD proposed. Each functional has its own relaxations. A ferroelectric cell's permittivity is that of one frozen domain. So a dopant or strain that makes it more polar can lower it here, and yet raise it at room temperature, by bringing the Curie point nearer. No such permittivity has a check against measurements. Of the checks against measurements that bear on such cells, r²SCAN+rVV10 passed 1 and missed 4, as the members' records say. It missed the check of changes with doping and alloying. A doped cell is one arrangement in one shape of cell, either of which can decide the sign of a change. Undoped rutile TiO₂ is much too soft here. Its permittivity in r²SCAN+rVV10 is about 270 along a and 440 along c, against a measured 90 and 167 at room temperature, and 115 and 251 at 4 K (Samara and Peercy). So it probably turns polar too readily with strain or dopants. In PBEsol even the stress-free crystal distorts, by its vibration at (½, ½, ¼), which the real one doesn't."], "members": [{"member": "Al", "note": "As the cell repeats, its added Al atoms form endless sheets of sites under 4.7 Å apart. By formal charges, its ions' shifts give a polarisation in µC/cm² of 11.8 in r²SCAN+rVV10, 12.7 in PBEsol and 10.8 in the LDA. Since the film keeps the shear of its dopants' order, lengths in its plane differ by up to 1.2% in r²SCAN+rVV10 from those of an unsheared film on that electrode, whose permittivity could differ by tens of percent. Its own record lists a doubt.", "r²SCAN+rVV10": 23.5, "PBEsol": 22.0, "LDA": 22.8}, {"member": "Ga", "note": "As the cell repeats, its added Ga atoms form endless rows of sites under 4.7 Å apart. By formal charges, its ions' shifts give a polarisation in µC/cm² of 10.8 in r²SCAN+rVV10, 11.5 in PBEsol and 10.9 in the LDA. Since the film keeps the shear of its dopants' order, lengths in its plane differ by up to 1.3% in r²SCAN+rVV10 from those of an unsheared film on that electrode, whose permittivity could differ by tens of percent. Its own record lists a doubt.", "r²SCAN+rVV10": 13.3, "PBEsol": 12.4, "LDA": 13.0}, {"member": "Sc", "note": "As the cell repeats, its added Sc atoms form endless sheets of sites under 4.7 Å apart. By formal charges, its ions' shifts give a polarisation in µC/cm² of 7.1 in r²SCAN+rVV10, 7.7 in PBEsol and 6.1 in the LDA. Since the film keeps the shear of its dopants' order, lengths in its plane differ by up to 2.6% in r²SCAN+rVV10 from those of an unsheared film on that electrode, whose permittivity could differ by tens of percent. Its own record lists a doubt.", "r²SCAN+rVV10": 27.2, "PBEsol": 26.2, "LDA": 27.0}, {"member": "Y", "note": "As the cell repeats, its added Y atoms form endless sheets of sites under 4.7 Å apart. By formal charges, its ions' shifts give a polarisation in µC/cm² of 30.3 in r²SCAN+rVV10, 30.9 in PBEsol and 30.8 in the LDA. Since the film keeps the shear of its dopants' order, lengths in its plane differ by up to 4.5% in r²SCAN+rVV10 from those of an unsheared film on that electrode, whose permittivity could differ by tens of percent. Its own record lists a doubt.", "r²SCAN+rVV10": 25.6, "PBEsol": 24.4, "LDA": 26.6}], "agreement": {"margin": 0.4, "all methods": {"on_each_member's_sign": {"agree": 4, "disagree": 0}, "on_each_pair's_order": {"agree": 5, "disagree": 0, "too_close_to_tell": 1}}, "PBEsol against r²SCAN+rVV10": {"on_each_member's_sign": {"agree": 4, "disagree": 0}, "on_each_pair's_order": {"agree": 6, "disagree": 0}, "mean_difference": -1.15, "mean_absolute_difference_as_percent_of_the_mean_size": 5.1, "mean_absolute_difference_in_changes_between_members_as_percent_of_their_mean_size": 4.6}, "LDA against r²SCAN+rVV10": {"on_each_member's_sign": {"agree": 4, "disagree": 0}, "on_each_pair's_order": {"agree": 5, "disagree": 0, "too_close_to_tell": 1}, "mean_difference": -0.05, "mean_absolute_difference_as_percent_of_the_mean_size": 2.5, "mean_absolute_difference_in_changes_between_members_as_percent_of_their_mean_size": 11.9}}}, {"quantity": "the permittivity between fields of ±1 MV/cm normal to the film", "methods_and_checks": ["DFT in VASP at 0 K, in small ordered cells, from structures that the learned potential PET-MAD proposed. Each functional has its own relaxations. Of the checks against measurements that bear on such cells, r²SCAN+rVV10 passed none and missed 1, as the members' records say. A doped cell is one arrangement in one shape of cell, either of which can decide the sign of a change."], "members": [{"member": "Al", "note": "As the cell repeats, its added Al atoms form endless sheets of sites under 4.7 Å apart. Since the film keeps the shear of its dopants' order, lengths in its plane differ by up to 1.2% in r²SCAN+rVV10 from those of an unsheared film on that electrode, whose permittivity could differ by tens of percent. Its own record lists a doubt.", "r²SCAN+rVV10": 58.7, "PBEsol": 66.0, "LDA": 58.6}, {"member": "Ga", "note": "As the cell repeats, its added Ga atoms form endless rows of sites under 4.7 Å apart. Since the film keeps the shear of its dopants' order, lengths in its plane differ by up to 1.3% in r²SCAN+rVV10 from those of an unsheared film on that electrode, whose permittivity could differ by tens of percent. Its own record lists a doubt.", "r²SCAN+rVV10": 74.6, "PBEsol": 86.4, "LDA": 74.8}, {"member": "Sc", "note": "As the cell repeats, its added Sc atoms form endless sheets of sites under 4.7 Å apart. Since the film keeps the shear of its dopants' order, lengths in its plane differ by up to 2.6% in r²SCAN+rVV10 from those of an unsheared film on that electrode, whose permittivity could differ by tens of percent. Its own record lists a doubt.", "r²SCAN+rVV10": 42.5, "PBEsol": 44.9, "LDA": 42.2}, {"member": "Y", "note": "As the cell repeats, its added Y atoms form endless sheets of sites under 4.7 Å apart. Since the film keeps the shear of its dopants' order, lengths in its plane differ by up to 4.5% in r²SCAN+rVV10 from those of an unsheared film on that electrode, whose permittivity could differ by tens of percent. Its own record lists a doubt.", "r²SCAN+rVV10": 45.1, "PBEsol": 48.9, "LDA": 44.1}], "agreement": {"margin": 2.2, "all methods": {"on_each_member's_sign": {"agree": 4, "disagree": 0}, "on_each_pair's_order": {"agree": 5, "disagree": 0, "too_close_to_tell": 1}}, "PBEsol against r²SCAN+rVV10": {"on_each_member's_sign": {"agree": 4, "disagree": 0}, "on_each_pair's_order": {"agree": 6, "disagree": 0}, "mean_difference": 6.33, "mean_absolute_difference_as_percent_of_the_mean_size": 11.5, "mean_absolute_difference_in_changes_between_members_as_percent_of_their_mean_size": 28.8}, "LDA against r²SCAN+rVV10": {"on_each_member's_sign": {"agree": 4, "disagree": 0}, "on_each_pair's_order": {"agree": 5, "disagree": 0, "too_close_to_tell": 1}, "mean_difference": -0.3, "mean_absolute_difference_as_percent_of_the_mean_size": 0.7, "mean_absolute_difference_in_changes_between_members_as_percent_of_their_mean_size": 3.5}}}, {"quantity": "the gap, in eV", "methods_and_checks": ["DFT in VASP at 0 K, in small ordered cells, from structures that the learned potential PET-MAD proposed. Each functional has its own relaxations, but for the hybrids and any G₀W₀, which are on the r²SCAN+rVV10 structures. Of the checks against measurements that bear on such cells, HSE06 passed 1 and missed none, as the members' records say. A doped cell is one arrangement in one shape of cell, either of which can decide the sign of a change."], "members": [{"member": "Al", "note": "As the cell repeats, its added Al atoms form endless sheets of sites under 4.7 Å apart. Since the film keeps the shear of its dopants' order, lengths in its plane differ by up to 1.2% in r²SCAN+rVV10 from those of an unsheared film on that electrode, whose permittivity could differ by tens of percent. Its own record lists a doubt.", "r²SCAN+rVV10": 2.58, "PBEsol": 2.19, "LDA": 2.16, "HSE06": 3.82, "dielectric-dependent hybrid": 3.79}, {"member": "Ga", "note": "As the cell repeats, its added Ga atoms form endless rows of sites under 4.7 Å apart. Since the film keeps the shear of its dopants' order, lengths in its plane differ by up to 1.3% in r²SCAN+rVV10 from those of an unsheared film on that electrode, whose permittivity could differ by tens of percent. Its own record lists a doubt.", "r²SCAN+rVV10": 2.47, "PBEsol": 2.07, "LDA": 2.05, "HSE06": 3.71, "dielectric-dependent hybrid": 3.54}, {"member": "Sc", "note": "As the cell repeats, its added Sc atoms form endless sheets of sites under 4.7 Å apart. Since the film keeps the shear of its dopants' order, lengths in its plane differ by up to 2.6% in r²SCAN+rVV10 from those of an unsheared film on that electrode, whose permittivity could differ by tens of percent. Its own record lists a doubt.", "r²SCAN+rVV10": 2.7, "PBEsol": 2.33, "LDA": 2.28, "HSE06": 3.96, "dielectric-dependent hybrid": 3.88}, {"member": "Y", "note": "As the cell repeats, its added Y atoms form endless sheets of sites under 4.7 Å apart. Since the film keeps the shear of its dopants' order, lengths in its plane differ by up to 4.5% in r²SCAN+rVV10 from those of an unsheared film on that electrode, whose permittivity could differ by tens of percent. Its own record lists a doubt.", "r²SCAN+rVV10": 3.0, "PBEsol": 2.62, "LDA": 2.58, "HSE06": 4.21, "dielectric-dependent hybrid": 4.22}], "agreement": {"margin": 0.02, "all methods": {"on_each_member's_sign": {"agree": 4, "disagree": 0}, "on_each_pair's_order": {"agree": 6, "disagree": 0}}, "PBEsol against r²SCAN+rVV10": {"on_each_member's_sign": {"agree": 4, "disagree": 0}, "on_each_pair's_order": {"agree": 6, "disagree": 0}, "mean_difference": -0.385, "mean_absolute_difference_as_percent_of_the_mean_size": 14.3, "mean_absolute_difference_in_changes_between_members_as_percent_of_their_mean_size": 5.8}, "LDA against r²SCAN+rVV10": {"on_each_member's_sign": {"agree": 4, "disagree": 0}, "on_each_pair's_order": {"agree": 6, "disagree": 0}, "mean_difference": -0.42, "mean_absolute_difference_as_percent_of_the_mean_size": 15.6, "mean_absolute_difference_in_changes_between_members_as_percent_of_their_mean_size": 0.0}, "HSE06 against r²SCAN+rVV10": {"on_each_member's_sign": {"agree": 4, "disagree": 0}, "on_each_pair's_order": {"agree": 6, "disagree": 0}, "mean_difference": 1.24, "mean_absolute_difference_as_percent_of_the_mean_size": 46.0, "mean_absolute_difference_in_changes_between_members_as_percent_of_their_mean_size": 8.8}, "dielectric-dependent hybrid against r²SCAN+rVV10": {"on_each_member's_sign": {"agree": 4, "disagree": 0}, "on_each_pair's_order": {"agree": 6, "disagree": 0}, "mean_difference": 1.17, "mean_absolute_difference_as_percent_of_the_mean_size": 43.5, "mean_absolute_difference_in_changes_between_members_as_percent_of_their_mean_size": 28.1}}}]}